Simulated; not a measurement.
{"formula": "SnTe", "space_group": "Fm-3m", "property": "a first look at the mean thermal expansion and, from orthorhombic up, each axis's", "method": {"name": "quasi-harmonic phonons in a learned potential, starting from the crystal as relaxed in r²SCAN+rVV10", "program": "the learned potential PET-OMAD", "settings": {"potential": "PET-OMAD"}, "run_in": "PET-OMAD", "by_quantity": ["bulk modulus: PET-OMAD, Reuss's bound at 300 K, on a structure that the potential relaxed and DFT didn't", "Grüneisen parameter, linear thermal expansion: PET-OMAD, quasi-harmonic to first order, on a structure that the potential relaxed and DFT didn't, at 300 K", "heat capacity: PET-OMAD, quasi-harmonic to first order, at constant pressure, on a structure that the potential relaxed and DFT didn't, at 300 K"], "in_general": "The potential, not DFT, relaxes the crystal, whose phonons are calculated with it pulled and pushed. Grüneisen's relation gives the expansion, at the volume of 0 K. A potential's phonons can change erratically with strain. Which axis expands most is often wrong. The potential gives the forces and stresses. Our own scripts relax the crystal and take its compliance and force constants by finite differences, phonopy interpolates those, and the scripts sum over the modes.", "caveats": ["This first-order formula was chosen here over the full quasi-harmonic one because it matched measured expansions better, and this crystal may have been among those compared."]}, "structure": {"cell": {"a": 6.33}, "sites": [["Sn", "4a", 0, 0, 0], ["Te", "4b", 0.5, 0.5, 0.5]], "relaxed_in": "r²SCAN+rVV10", "starting_structure": "a measured one from the Crystallography Open Database"}, "values": {"mean_linear_thermal_expansion_at_300_K_by_a_learned_potential_in_10⁻⁶/K": 21.3, "mean_linear_thermal_expansion_from_300_to_1000_K_by_a_learned_potential_in_10⁻⁶/K": null, "mean_Grüneisen_parameter_at_300_K_by_a_learned_potential": 2.06, "thermal_pressure_coefficient_at_300_K_by_a_learned_potential_in_MPa/K": 2.7, "Reuss_bulk_modulus_at_300_K_by_a_learned_potential_in_GPa": "39.7 (and 42.9 at 0 K without vibrations)", "heat_capacity_at_constant_pressure_at_300_K_by_a_learned_potential_in_J/(K·mol_of_atoms)": 25.6, "thermal_expansion_along_a_at_300_K_by_a_learned_potential_in_10⁻⁶/K": 21.3, "thermal_expansion_along_b_at_300_K_by_a_learned_potential_in_10⁻⁶/K": 21.3, "thermal_expansion_along_c_at_300_K_by_a_learned_potential_in_10⁻⁶/K": 21.3}, "notes_on_the_results": {"notes": ["Thermal expansion, quasi-harmonic to first order, in the learned potential PET-OMAD, which learned PBEsol. The potential itself relaxed the crystal, to 30.97 Å³ per atom, and every value here is for that structure, which DFT didn't relax. The phonons are on a dense mesh, with the crystal pulled and pushed a little. It leaves out electrons, spins, defects, melting and other changes of phase, and any anharmonicity beyond the modes' shift with strain.", "At 300 K the mean linear coefficient is 21.3 × 10⁻⁶/K. The mean coefficient is 19.1 at 100 K, 20.9 at 200 K, 21.4 at 400 K, 21.5 at 500 K and 21.5 at 700 K. By 1000 K its mean length has changed by over 1.7%, beyond which this first-order theory isn't trusted. At face value, and if the crystal stays solid, it gives an average of 21.5 from 300 to 1000 K, which isn't counted as a result. The modes and the stiffness are kept as at 0 K, so a real crystal's coefficient usually rises further when hot.", "At 300 K the coefficient is the mean Grüneisen parameter, 2.06, times the heat capacity, 1.31 J/(K cm³), over three times the bulk modulus, 42.3 GPa by Reuss's bound, all at the volume that zero-point motion gives at 0 K. The first two multiply to the thermal pressure coefficient, by which the pressure rises at fixed volume: 2.70 MPa/K.", "The lowest third of the modes, at 48 cm⁻¹ on average and with 61% of their kinetic energy on Sn, have a Grüneisen parameter of 1.18, and add 4.1 × 10⁻⁶/K to the mean coefficient. For the middle third (80 cm⁻¹, 52% on Te) those are 3.02 and 10.4, and for the highest (108 cm⁻¹, 59% on Te) 1.97 and 6.7.", "Zero-point motion changes the static crystal's volume by +0.39%, and warming to 300 K by a further +1.59%. That takes the bulk modulus from the static crystal's 42.9 GPa to 39.7. The heat capacity at 300 K is 24.6 J/(K·mol of atoms) at constant volume, and 25.6 at constant pressure."]}, "run_times": {"this_calculation": ["The learned potential PET-OMAD, relaxation (2 atoms): 9 s on 4 vCPUs (AMD EPYC).", "The learned potential PET-OMAD, relaxation, and quasi-harmonic phonons in supercells (2-atom unit cell): 31 s on 4 vCPUs (AMD EPYC).", "Together these used 2.7 vCPU-minutes."]}}